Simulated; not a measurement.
{"formula": "Na4Sc3AlS8", "space_group": "R-3m", "property": "refractive index and optical absorption", "method": {"name": "r²SCAN by independent particles, moved to HSE06's gap, without excitons, local fields, phonons or spin–orbit coupling", "program": "dft", "known_error": "In our tests on 54 crystals with direct gaps over 1.2 eV, it missed the refractive index measured below the gap by 3% on average, while Abbe numbers were about a quarter too high, and absorption near the edge was often only half the measured."}, "notes": ["The onsets share the error of HSE06's gap. In our tests on 150 semiconductors to which it gave 1 to 4 eV, HSE06 missed the measured gap by 0.3 eV on average, and was up to about 1 eV too narrow in ionic ones.", "The remaining notes are on the crystal's structure and ground state.", "The gap in r²SCAN is typically 20 to 30% too narrow, by our tests."], "values": {"refractive_index_at_long_wavelengths": 2.33, "electronic_permittivity": 5.44, "refractive_index_at_589_nm": 2.48, "refractive_index_at_589_nm_by_polarisation": {"across c": 2.56, "along c": 2.32}, "birefringence_at_long_wavelengths": 0.167, "birefringence_at_589_nm": 0.235, "abbe_number": null, "onset_of_direct_absorption_at_1_per_μm_eV": 2.87, "onset_above_band_gap_eV": 0.43, "onset_of_direct_absorption_at_10_per_μm_eV": 3.55, "direct_absorption_at_589_nm_per_μm": 0, "efficiency_of_an_ideal_solar_cell_0.5_μm_thick_by_direct_absorption_percent": 6.9}, "structure": {"cell": {"a": 7.431, "c": 19.677}, "sites": [["Na", "3a", 0, 0, 0], ["Na", "9e", 0.5, 0, 0], ["Sc", "9d", 0.5, 0, 0.5], ["Al", "3b", 0, 0, 0.5], ["S", "6c", 0, 0, 0.2394], ["S", "18h", 0.1602, 0.8398, 0.5706]], "relaxed_in": "r²SCAN", "starting_structure": "a calculated one from the Alexandria database"}, "ground_state": {"method": "r²SCAN", "program": "dft", "energy_above_hull_meV_per_atom": 31, "magnetic_order": "none"}, "notes_on_the_results": {"notes": ["Every transition is moved up by 0.58 eV, which makes the least direct gap 2.44 eV, as in HSE06. That is also its band gap. The calculated cell is nearly 4 copies of a smaller one, whose bands it folds together, so the least direct gap here may be an indirect gap of that smaller cell.", "The transition across r²SCAN's least direct gap, at Γ in this cell's folded zone, is weak: its Kane energy 2|p|²/m is 0.20 eV, as a mean over polarisations (0.30 across c and 0.00 along c). That is summed over the 2 transitions within about 0.03 eV of the lowest. The first transition at that point whose mean Kane energy is 1 eV or more lies 0.39 eV higher.", "Direct absorption that is under 1 per μm, but can still matter in a thick piece, begins at the least direct gap of 2.44 eV.", "Some polarisation reaches 1 per μm at 2.85 eV, and at 3.02 eV all of them do, a spread of 0.16 eV. By axis, it is first reached at 2.85 eV across c and 3.02 eV along c.", "Up to 9 eV, the mean ε₂, smoothed by 0.1 eV, has peaks of 6.1 at 4.1 eV, 8.0 at 5.8 eV and 7.2 at 6.9 eV.", "The mean index rises by 0.1426 from 656 to 486 nm, for an Abbe number of 10.4, which doesn't count, since the crystal absorbs at or near those wavelengths.", "Sunlight (AM1.5G) offers 6.9 mA/cm² above the band gap of 2.44 eV, of which a film 500 nm thick on a mirror, with no reflection at its front, absorbs 3.5. With only the radiative loss of a perfect absorber with that gap, a film's efficiency would be 6.9%."]}, "run_times": {"this_property": ["HSE06 single point with band energies (16 atoms, 3×3×3 k-mesh, bands at 1 k-point): 14 s on 16 vCPUs (Intel Xeon).", "r²SCAN single point with independent-particle optics (16 atoms, 4×4×4 k-mesh, 136 bands, k·p interpolation between the k-points): 84 s on 4 vCPUs (Intel Xeon).", "r²SCAN single point with independent-particle optics (16 atoms, 4×4×4 k-mesh, 1 k-point for the optics, 41 empty bands): 28 s on 4 vCPUs (Intel Xeon).", "Together these used 11 vCPU-minutes."]}}